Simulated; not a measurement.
{"formula": "YScInAl", "space_group": "P4mm", "property": "relaxed structure and formation energy", "method": {"name": "r²SCAN", "program": "dft", "known_error": "On alloys and other crystals with few anions or none in our tests, it missed measured formation enthalpies by 0.05 eV per atom and volumes by 1.5% on average. Its competing phases and elements may have used any of our builds. Put on one zero, their energies agreed within 0.13 meV per atom in nine of ten, but about one magnetic run in fifty ended in another state."}, "notes": ["A learned potential took the relaxation's first steps, and DFT finished it. No distortion of lower symmetry was looked for, except any that an order of spins or orbitals brings, so the crystal may be unstable against one.", "The hull is built from a list of measured and predicted phases of these elements, in the same method. Most of those were relaxed by a learned potential and then loosely by DFT, which in a few left the potential's cell as it was.", "In our tests the cohesive energies of 22 transition metals missed by 0.4 eV per atom on average, and a compound carries its elements' errors in proportion.", "The states at the Fermi level are averaged over about 0.1 eV.", "Our list of phases has no other structure of this formula, so none was compared."], "values": {"formation_energy_eV_per_atom": -0.489, "energy_above_hull_meV_per_atom": 70, "cohesive_energy_eV_per_atom": 4.02, "band_gap_eV": 0.0, "states_at_fermi_level_per_eV_per_atom": 0.45, "unenhanced_sommerfeld_coefficient_mJ_per_K2_per_mol_of_atoms": 1.06, "density_g_per_cm3": 5.01, "volume_Å3_per_atom": 22.82, "magnetic_order": "none", "dimensions_of_bonding": 3, "is_polar": true, "nearest_neighbours_Å": {"Sc–Al": 2.97, "Sc–In": 3.05, "Y–Al": 3.14}, "neighbours": {"Y": "4 Al at 3.14 Å, 4 In at 3.24 Å, 1 Sc at 3.45 Å and 4 Y at 3.56 Å", "Sc": "4 Al at 2.97 Å, 4 In at 3.05 Å, 1 Y at 3.45 Å and 4 Sc at 3.56 Å", "In": "4 Sc at 3.05 Å, 4 Y at 3.24 Å, 1 Al at 3.29 Å and 4 In at 3.56 Å", "Al": "4 Sc at 2.97 Å, 4 Y at 3.14 Å and 1 In at 3.29 Å"}, "shortest_distances_of_other_pairs_Å": {"Al–Al": 3.56}, "lowest_mixture_of_other_formulas": [{"formula": "Y2Sc3In4", "space_group": "Pnma", "share_of_atoms": 0.45, "formation_energy_eV_per_atom": -0.575, "structure_is_by_analogy": true}, {"formula": "YAl2", "space_group": "Fd-3m", "share_of_atoms": 0.225, "formation_energy_eV_per_atom": -0.581, "structure_is_from": "the Materials Project"}, {"formula": "ScAl", "space_group": "Pbam", "share_of_atoms": 0.2, "formation_energy_eV_per_atom": -0.479, "structure_is_from": "OQMD"}, {"formula": "Y3In2", "space_group": "I4/mcm", "share_of_atoms": 0.125, "formation_energy_eV_per_atom": -0.592, "structure_is_by_analogy": true}], "energy_above_that_mixture_meV_per_atom": 70}, "structure": {"cell": {"a": 3.56, "c": 7.205}, "sites": [["Y", "1a", 0, 0, 0], ["Sc", "1a", 0, 0, 0.4785], ["In", "1b", 0.5, 0.5, 0.7169], ["Al", "1b", 0.5, 0.5, 0.2601]], "relaxed_in": "r²SCAN", "before_relaxation": {"source": "a calculated one from the Alexandria database", "space_group": "P4mm", "cell": {"a": 3.544, "c": 7.3}, "sites": [["Y", "1a", 0, 0, 0], ["Sc", "1a", 0, 0, 0.4762], ["In", "1b", 0.5, 0.5, 0.7176], ["Al", "1b", 0.5, 0.5, 0.2574]]}}, "notes_on_the_results": {"notes": ["The formation energy is relative to hcp Y (ferromagnetic in r²SCAN, unlike the real metal; the moments lower that metal by about 40 meV per Y atom), hcp Sc (ferromagnetic in r²SCAN, unlike the real metal; the moments lower that metal by about 40 meV per Sc atom), tetragonal In and fcc Al.", "No lower state came from starting with parallel or opposed spins. The first, coarse run had moments, which died in the relaxation."]}, "run_times": {"relaxation_and_ground_state": ["The learned potential PET-MAD, first guess at the structure, which DFT may not use (4 atoms): 12 s on 4 vCPUs (Intel Xeon).", "r²SCAN single point, 11 runs: from 5 s (4 atoms, 384 k-points, light settings) to 19 s (8 atoms, 192 k-points, spin-polarised, light settings) on 4 vCPUs (AMD EPYC), summing to 2.1 min.", "r²SCAN relaxation, 2 runs (4 atoms, 432 k-points, spin-polarised, 4 steps): 20 to 31 s each on 4 vCPUs (AMD EPYC).", "r²SCAN relaxation (4 atoms, 2,366 k-points, 6 steps): 16 s on 16 vCPUs (AMD EPYC).", "r²SCAN single point with band energies (4 atoms, 486 k-points, bands at 234 k-points): 13 s on 4 vCPUs (AMD EPYC).", "Together these used 18 vCPU-minutes."]}}